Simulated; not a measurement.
{"property": "adsorption energy", "adsorbate": "[Cu(iPr-amd)]2", "adsorbate_name": "(N,N'-diisopropylacetamidinato)copper dimer", "adsorbate_formula": "C16H34Cu2N4", "surface": "α-cristobalite SiO₂(101) with 4.9 single silanols per nm²", "definition": "The energy of the slab with one adsorbate, less those of the relaxed clean slab and the free adsorbate, so that a negative one means binding. It has no zero-point, thermal or spin–orbit term.", "method": "Plane-wave PAW DFT, with a dipole correction and Gaussian smearing of 0.01 eV, extrapolated to none. r²SCAN+rVV10 relaxed the slabs at a cutoff of 570 eV with the Γ point. rev-vdW-DF2, RPBE-D3, HSE06-D3 and ωB97M-V are self-consistent single points on those structures, at 510 eV (570 for ωB97M-V). D3 is the dftd3 library's, with zero damping for RPBE and Becke–Johnson damping for HSE06. The free adsorbate is in a box, at Γ, relaxed from a conformer that the learned potential OrbMol chose. The DFT code's cutoffs are the middle of a smooth edge, and its single points have its search for lower electronic states. The slab's runs have no spin, and that with the adsorbate was tested for a magnetic state.", "slab": "The slab was cut from the bulk crystal, with two sheets of tetrahedra. Its lowest layers are held at the bulk's places, and their cut bonds are capped with H. Its top was annealed with the learned potential PET-MAD-S 1.6, and r²SCAN+rVV10 then chose among several forms. Its cell has 64 O, 32 Si and 16 H, and one adsorbate on one side, which is 0.61 per nm².", "search": "The learned potential PET-MAD with D3 and another learned potential proposed poses from 240 starts and 48 further moves. DFT took a few steps in 10 trials, and went on to relax 4. The search was for the whole molecule, and didn't look for its reactions, whose products may lie much lower. Starts were put in contact, so a barrier may lie between the gas and a structure here.", "known_errors": "Against 14 measured energies of small molecules on hydroxylated silica, r²SCAN+rVV10 failed our check. It missed them by 0.51 eV on average (95% of their mean), mostly binding too strongly, and changes between like cases by 0.30 eV (326%). The other methods' errors in the energies were 83% in rev-vdW-DF2, 78% in RPBE-D3, 101% in HSE06-D3 and 93% in ωB97M-V. All but one of those cases set a powder against the best site of a small patch of glass, which has deep hollows and strained Si. They leave out additions across a Si–O bond, by a rule made after the first results. On quartz, the one crystal, r²SCAN+rVV10's error was 5%. None of those adsorbates had Cu. In 76 adsorptions of molecules on silicon and, less often, its oxide and nitride, mostly weak ones, the mean differences from our values corrected to CCSD(T) were 8% (0.05 eV) for r²SCAN+rVV10, 10% for rev-vdW-DF2, 12% for ωB97M-V, 15% for RPBE-D3 and 17% for HSE06-D3. In 70 random cases, two searches that were at least as thorough as this one differed by over 0.05 eV in five (by up to 1.2 eV, or about 50%), and in a sixth only one of them found a minimum with the molecule whole. So a lower structure is missed in a few per cent or more. In 25 cases, 1.3 to 2 times the area moved the energy by 0.02 eV on average (1%), and 0.19 at most. In 27 cases on nine crystalline faces, a slab half as thick again moved it by 0.01 eV on average (1%) and 0.08 at most, but on rutile TiO₂(110) the thickness moved it by up to 0.3 eV (12%).", "adsorption_energy_eV": {"r²SCAN+rVV10": -1.64, "rev-vdW-DF2": -1.47, "RPBE-D3": -1.6, "HSE06-D3": -1.75, "ωB97M-V": -1.71}, "agreement": "The 5 functionals agree on the sign. They span 0.28 eV, or 17% of r²SCAN+rVV10's value.", "log10_of_the_desorption_rate_per_s": {"about": "Only an estimate, which takes the binding energy for the barrier. Its prefactor of 1e16 per second is assumed, and could be off by two or three powers of ten. Each 0.1 eV of error in the energy is about another, and r²SCAN+rVV10 mostly binds too strongly, so the true rate is probably higher, and may lie outside the range. A reaction may come first.", "150 °C": {"r²SCAN+rVV10": -4, "range_over_the_functionals": [-5, -2]}, "300 °C": {"r²SCAN+rVV10": 2, "range_over_the_functionals": [1, 3]}}, "in_r²SCAN+rVV10": {"geometry": {"about": "A bond here is a distance within 0.4 Å of the sum of two covalent radii, or 0.3 Å with H.", "binding": "No atom of it is within bonding distance of the surface. It accepts 2 hydrogen bonds.", "hydrogen_bonds_ang": [{"surface O–H···N": 1.8}, {"surface O–H···N": 1.86}], "height_of_its_lowest_C_over_the_outermost_O_ang": 1.11, "its_most_changed_bonds_free_and_adsorbed_ang": {"Cu–N": [[1.864, 1.896], [1.864, 1.89], [1.864, 1.868], [1.864, 1.868]], "C–N": [[1.333, 1.359], [1.333, 1.359], [1.464, 1.48], [1.333, 1.319]]}, "largest_move_in_the_slab_but_for_H_ang": {"O": 0.33}, "shortest_distance_to_its_periodic_images_ang": 3.09}, "parts_of_the_energy_eV": {"straining_the_slab": 0.26, "straining_the_adsorbate": 0.16, "between_its_periodic_images_without_the_slab": -0.05, "joining_the_two_in_those_shapes": -2.01}, "rVV10's_term_within_the_whole_eV": -0.89, "bader_charges_e": {"net_on_the_adsorbate's_atoms": 0.14, "at_its_closest_bonds_before_and_after": {"surface H (which had bonds to 1 O)": [0.62, 0.63], "adsorbate N (which had bonds to 2 C and 1 Cu)": [-1.24, -1.22]}}, "dipole_of_the_free_adsorbate_debye": 0.01, "shift_of_the_vacuum_level_on_adsorption_eV": -0.65, "structure": {"about": "In Å, from the slab's nearest atom, with z along the outward normal.", "cell_ang": [[12.857, 0.0, 0.0], [-2.052, 12.692, 0.0], [0.0, 0.0, 32.0]], "adsorbate": ["Cu -1.78 0.90 1.72", "C 2.88 1.80 3.89", "C 2.58 1.67 2.41", "C 2.83 2.97 1.67", "N 1.19 1.24 2.21", "C 0.87 -0.04 2.08", "C 1.89 -1.13 2.27", "N -0.39 -0.39 1.72", "C -0.81 -1.80 1.83", "C -1.42 -2.06 3.20", "C -1.78 -2.15 0.72", "H 3.90 2.15 4.06", "H 2.74 0.85 4.42", "H 2.20 2.53 4.35", "H 3.26 0.94 1.96", "H 2.65 2.86 0.60", "H 2.17 3.77 2.03", "H 3.86 3.30 1.82", "H 1.56 -1.83 3.04", "H 2.03 -1.70 1.35", "H 2.86 -0.74 2.58", "H 0.06 -2.46 1.71", "H -0.73 -1.79 4.01", "H -1.71 -3.10 3.32", "H -2.32 -1.44 3.33", "H -2.65 -1.49 0.73", "H -2.14 -3.18 0.84", "H -1.32 -2.08 -0.26", "Cu -0.14 2.54 2.32", "C -4.68 0.56 0.93", "C -4.53 1.84 1.74", "C -5.10 1.63 3.15", "N -3.11 2.25 1.78", "C -2.79 3.47 2.27", "C -3.85 4.54 2.40", "N -1.54 3.76 2.57", "C -1.15 5.12 2.99", "C -0.61 5.91 1.80", "C -0.12 5.02 4.10", "H -5.74 0.34 0.77", "H -4.20 0.64 -0.04", "H -4.24 -0.29 1.46", "H -5.13 2.60 1.23", "H -5.05 2.54 3.74", "H -4.51 0.86 3.66", "H -6.14 1.30 3.10", "H -4.04 4.76 3.46", "H -4.79 4.26 1.94", "H -3.52 5.47 1.94", "H -2.02 5.64 3.40", "H -1.35 5.99 1.01", "H -0.32 6.92 2.11", "H 0.26 5.40 1.39", "H 0.79 4.53 3.74", "H 0.15 6.02 4.45", "H -0.50 4.45 4.95"], "nearest_atoms_of_the_slab": ["H 0.00 0.00 0.00", "H -3.08 2.89 0.04", "H -3.39 5.64 -0.42", "O 4.08 0.32 -0.34", "O -3.70 -1.18 -1.76", "H 0.31 2.46 -0.42", "O -3.63 6.59 -0.42", "O -1.22 -0.96 -2.63", "O 0.29 3.43 -0.39", "H 3.87 -0.62 -0.36", "O -2.59 1.20 -2.22", "O 0.36 0.34 -0.86", "O -3.26 3.39 -0.80", "O 2.85 1.88 -2.16", "O 0.00 -4.31 -1.72", "Si 0.28 -0.52 -2.23", "Si -3.40 2.61 -2.21", "O -4.92 2.20 -2.57", "O 1.10 -1.92 -2.17", "H -5.04 -3.78 -0.29", "O -5.31 -2.86 -0.39", "Si -2.70 -0.33 -2.72", "O 4.25 -2.99 -0.74", "O -2.57 -4.47 -2.18", "O -0.87 5.04 -2.17", "Si 4.19 1.04 -1.79", "Si -4.99 -2.15 -1.83", "O -6.29 -1.28 -2.18"]}}, "orbital_levels_from_the_vacuum_eV": {"about": "A thin slab's edges differ from a thick crystal's, and may be those of either face. An empty level within 1.2 eV of the vacuum is left out.", "r²SCAN+rVV10": {"clean_slab_over_the_whole_zone": {"highest_filled": -8.31, "lowest_empty": -1.59}, "free_adsorbate": {"highest_filled": -3.67}, "with_the_adsorbate_on_the_mesh": {"highest_filled": -3.99, "shares_of_those_on_the_adsorbate": [0.99]}}, "HSE06": {"clean_slab_over_the_whole_zone": {"highest_filled": -9.17, "lowest_empty": -1.4}, "free_adsorbate": {"highest_filled": -4.47}, "with_the_adsorbate_on_the_mesh": {"highest_filled": -4.78, "shares_of_those_on_the_adsorbate": [0.99]}}}, "runs_below": "They are those on the slab with its adsorbate, and any that ran out of memory. The references' had like inputs, and are left out with their warnings. The first steps were stopped after six on purpose, which the DFT code can call a failure.", "run_times": ["relaxations with a learned potential, and not DFT (168 atoms): 88 s on one shared H100.", "search for poses with the learned potential PET-MAD-S 1.6.0 and D3 (168 atoms): 1,600 s on 16 vCPUs (Intel Xeon).", "r²SCAN+rVV10 first steps from several poses in the DFT code, 3 runs (168 atoms): 262 to 707 s each on 8 vCPUs (AMD EPYC).", "r²SCAN+rVV10 relaxation, 4 runs (168 atoms): 249 to 693 s each on 8 vCPUs (AMD EPYC).", "run in the DFT code that needed more memory, 3 runs: 18 to 285 s each on 8 vCPUs (AMD EPYC).", "r²SCAN+rVV10 single point, 2 runs (168 atoms): 133 to 244 s each on 16 vCPUs (AMD EPYC).", "rev-vdW-DF2 and RPBE single points (168 atoms): 149 s on 8 vCPUs (AMD EPYC).", "HSE06 single point (168 atoms): 27 s on one H200.", "ωB97M-V single point (168 atoms): 37 s on one H200."]}